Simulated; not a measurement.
{"material": "amorphous Si₈₇Ge₇Al₆ oxide", "family": "silicate glasses and oxynitrides", "design": {"base": "Si", "second": "Al", "second_percent": 6, "third": "Ge", "third_percent": 7, "fourth": null, "fourth_percent": 0, "nitrogen": 0}, "nominal_atomic_percent": {"Al": 2.02, "Ge": 2.36, "O": 66.33, "Si": 29.29}, "method": "One cell of this glass, which learned potentials quenched from the melt and DFT then relaxed. One cell's values scatter about the glass's. Springs kept the hot anions from pairing. So fast a quench leaves more disorder than a real glass has, and the composition may really crystallise or unmix. VASP then calculated the cells in r²SCAN+rVV10 at one k-point, without spin. A cell counts as relaxed if no force is over 0.15 eV/Å. A learned potential proposes how the ions follow a strain or a field, and directions in which it slides are pinned. That can leave one cell's modulus a fifth too high. The moduli are Voigt's averages, an upper bound. Neighbours are counted within 1.32 times the cation's usual distance to its three nearest anions, and their means are over the cations. The mean bond length averages each kind of bond's median. The formation energy is from the elements' crystals and molecules, whose runs had their own cutoff and k-meshes, with no correction. The electrons' responses are plain r²SCAN's. The spectrum is of independent electrons on a finer mesh, with the empty bands raised by HSE06's shift. Tauc's line is fitted where α is 30,000 to 200,000 per cm, and no gap is given where it ends well below the cells' lowest transitions. The index is at 633 nm, from ε∞ in a finite field, with that spectrum's dispersion.", "check_against_measurements": {"summary": "Against measurements on dense films and bulk glasses of oxides and oxynitrides, this method's mean error, and its root-mean-square error in a change, were: density 1% low and 5% (45 cases); Young's modulus 18% low and 21% (29 cases); index 1% high and 3% (34 cases); dielectric constant κ 3% low and 37% (76 cases); Tauc gap 13% low and 23% (31 cases, and 1 with no value). Over amorphous materials of all sorts, they were 1% high and 2% for 50 bond lengths, and 1% high and 13% for 53 coordination numbers. No formation energy or thermal conductivity was compared.", "properties": {"density": {"bar": "met", "least_change_taken_as_resolved": "12%"}, "Young's modulus": {"bar": "missed, with an error in a change of 21% (23% among films), against a bar of 11% and 64% for predicting no change", "least_change_taken_as_resolved": "26%"}, "refractive index": {"bar": "missed, with an error in a change of 4.1% among films, against a bar of 3.5% and 19% for predicting no change", "least_change_taken_as_resolved": "7%"}, "dielectric constant κ": {"bar": "missed, with an error in a change of 37% (45% among films), against a bar of 15% and 90% for predicting no change", "least_change_taken_as_resolved": "45%"}, "Tauc gap": {"bar": "missed, with an error in a change of 23%, against a bar of 9% and 39% for predicting no change", "least_change_taken_as_resolved": "26%"}, "mean bond length": {"bar": "missed, with an error in a change of 2.7% among films, against a bar of 2% and 22% for predicting no change", "least_change_taken_as_resolved": "4%"}, "mean coordination number": {"bar": "missed, with an error in a change of 13% (15% among films), against a bar of 10% and 69% for predicting no change", "least_change_taken_as_resolved": "17%"}}}, "atoms_in_the_cell": {"Al": 2, "Ge": 2, "O": 67, "Si": 30}, "density_g_per_cm3": 2.291, "youngs_modulus_gpa": 73.168, "mean_coordination": 4.0, "mean_bond_length_angstrom": 1.632, "formation_energy_ev_per_atom": -2.897, "static_dielectric_constant": 4.01, "refractive_index": 1.473, "tauc_gap_ev": 7.246, "bulk_modulus_gpa": 48.27, "shear_modulus_gpa": 29.329, "electronic_dielectric_constant": 2.146, "hse06_gap_between_levels_at_gamma_ev": 4.653, "failures": [], "structure_from_the_learned_potential": {"cubic_cell_side_angstrom": 11.527, "positions_angstrom": {"Al": [[5.427, 8.967, 10.449], [2.513, 3.998, 0.764]], "Ge": [[5.943, 3.753, 2.382], [6.026, 7.238, 6.118]], "O": [[5.981, 11.059, 2.452], [7.035, 8.503, 10.377], [0.287, 0.696, 10.494], [11.203, 4.402, 8.306], [2.64, 6.699, 9.396], [1.487, 2.226, 4.977], [8.669, 2.557, 3.841], [5.178, 4.914, 3.396], [9.459, 8.337, 9.266], [8.668, 5.063, 4.458], [11.333, 1.266, 3.425], [6.445, 2.091, 2.302], [5.024, 8.641, 6.246], [7.933, 6.166, 9.801], [8.931, 3.056, 8.647], [3.993, 9.509, 1.842], [8.991, 7.656, 0.258], [5.243, 6.05, 9.711], [2.147, 1.975, 2.476], [1.788, 3.893, 6.905], [9.5, 11.259, 2.75], [10.979, 9.608, 10.939], [0.512, 6.387, 3.536], [10.784, 3.124, 10.471], [6.743, 6.977, 7.672], [2.989, 6.188, 4.439], [3.378, 5.185, 11.392], [11.139, 1.725, 8.206], [1.759, 8.63, 4.342], [3.701, 3.692, 5.175], [1.779, 0.2, 8.485], [10.88, 10.596, 8.574], [8.969, 7.464, 2.894], [4.689, 8.826, 8.938], [6.802, 0.9, 4.668], [5.392, 10.398, 11.37], [9.25, 0.468, 5.33], [10.779, 6.177, 1.27], [4.179, 3.243, 1.577], [10.649, 1.73, 1.02], [9.568, 7.205, 5.502], [1.783, 9.078, 0.438], [6.686, 4.351, 8.253], [1.394, 4.638, 1.895], [1.624, 2.72, 11.525], [4.419, 1.363, 3.572], [1.675, 10.721, 6.165], [7.815, 2.631, 6.354], [5.133, 5.763, 5.859], [10.989, 8.673, 1.803], [0.318, 11.044, 1.484], [11.163, 10.206, 4.626], [4.084, 7.768, 11.389], [0.562, 8.279, 8.972], [1.918, 11.273, 3.764], [8.764, 5.079, 6.981], [7.594, 4.382, 2.172], [2.629, 7.32, 2.174], [10.392, 4.221, 2.767], [1.098, 6.38, 7.278], [3.961, 0.576, 1.109], [11.063, 4.963, 5.768], [8.672, 9.529, 4.554], [3.164, 1.556, 6.729], [7.055, 7.492, 4.746], [2.673, 8.413, 7.376], [3.988, 10.742, 7.33]], "Si": [[2.645, 0.065, 7.14], [0.539, 4.9, 7.051], [1.37, 1.277, 3.708], [0.238, 0.396, 8.914], [1.25, 10.131, 4.727], [3.091, 8.41, 1.097], [0.281, 9.605, 0.769], [4.199, 5.154, 4.706], [5.964, 0.889, 3.318], [1.75, 7.458, 8.277], [8.583, 7.925, 4.405], [3.69, 1.746, 2.158], [8.853, 4.046, 3.229], [8.369, 7.672, 10.297], [9.569, 5.595, 5.689], [4.87, 10.758, 1.279], [10.828, 9.186, 9.394], [8.016, 3.751, 7.53], [10.753, 0.549, 2.099], [4.12, 9.142, 7.501], [0.043, 5.3, 2.375], [3.822, 6.347, 10.423], [2.573, 2.849, 5.975], [6.632, 5.875, 8.864], [0.161, 2.09, 11.322], [9.673, 10.768, 4.328], [8.181, 1.664, 5.102], [10.518, 3.072, 8.898], [1.94, 7.155, 3.651], [9.895, 7.498, 1.558]]}}, "structure_relaxed_by_dft": {"cubic_cell_side_angstrom": 11.527, "positions_angstrom": {"Al": [[5.425, 8.961, 10.448], [2.519, 3.998, 0.773]], "Ge": [[5.94, 3.755, 2.374], [6.032, 7.239, 6.12]], "O": [[5.981, 11.053, 2.46], [7.028, 8.48, 10.377], [0.278, 0.703, 10.495], [11.207, 4.412, 8.304], [2.639, 6.706, 9.388], [1.488, 2.23, 4.975], [8.674, 2.551, 3.839], [5.179, 4.921, 3.396], [9.458, 8.335, 9.268], [8.671, 5.057, 4.45], [11.331, 1.271, 3.421], [6.446, 2.09, 2.315], [5.03, 8.645, 6.241], [7.936, 6.151, 9.805], [8.931, 3.07, 8.65], [3.99, 9.505, 1.852], [8.998, 7.65, 0.257], [5.24, 6.05, 9.715], [2.151, 1.982, 2.475], [1.795, 3.907, 6.898], [9.493, 11.264, 2.754], [10.98, 9.61, 10.937], [0.508, 6.385, 3.543], [10.788, 3.134, 10.472], [6.741, 6.983, 7.68], [2.991, 6.19, 4.437], [3.365, 5.191, 11.393], [11.144, 1.737, 8.205], [1.758, 8.63, 4.342], [3.707, 3.69, 5.169], [1.773, 0.19, 8.49], [10.868, 10.604, 8.578], [8.982, 7.453, 2.894], [4.688, 8.827, 8.938], [6.809, 0.894, 4.674], [5.392, 10.384, 11.377], [9.26, 0.466, 5.335], [10.793, 6.171, 1.268], [4.18, 3.247, 1.577], [10.64, 1.733, 1.017], [9.577, 7.199, 5.5], [1.788, 9.088, 0.435], [6.678, 4.353, 8.249], [1.407, 4.633, 1.912], [1.623, 2.724, 0.007], [4.419, 1.363, 3.58], [1.677, 10.729, 6.161], [7.824, 2.635, 6.352], [5.126, 5.768, 5.872], [10.999, 8.668, 1.8], [0.313, 11.047, 1.487], [11.166, 10.206, 4.62], [4.077, 7.771, 11.385], [0.563, 8.29, 8.97], [1.915, 11.276, 3.757], [8.758, 5.084, 6.976], [7.597, 4.383, 2.168], [2.616, 7.319, 2.169], [10.399, 4.215, 2.768], [1.091, 6.39, 7.27], [3.965, 0.572, 1.119], [11.063, 4.948, 5.761], [8.675, 9.522, 4.556], [3.154, 1.562, 6.739], [7.064, 7.481, 4.748], [2.675, 8.42, 7.372], [3.989, 10.747, 7.329]], "Si": [[2.644, 0.068, 7.145], [0.54, 4.904, 7.044], [1.367, 1.284, 3.703], [0.232, 0.403, 8.914], [1.252, 10.133, 4.724], [3.091, 8.411, 1.099], [0.282, 9.61, 0.768], [4.203, 5.155, 4.707], [5.966, 0.885, 3.327], [1.746, 7.465, 8.269], [8.59, 7.919, 4.403], [3.694, 1.747, 2.163], [8.854, 4.037, 3.22], [8.372, 7.661, 10.298], [9.57, 5.587, 5.682], [4.872, 10.752, 1.288], [10.825, 9.19, 9.392], [8.012, 3.755, 7.528], [10.743, 0.553, 2.098], [4.126, 9.145, 7.498], [0.049, 5.292, 2.381], [3.815, 6.349, 10.421], [2.576, 2.855, 5.973], [6.631, 5.874, 8.866], [0.16, 2.097, 11.327], [9.673, 10.765, 4.329], [8.187, 1.662, 5.105], [10.519, 3.085, 8.899], [1.939, 7.152, 3.653], [9.904, 7.49, 1.557]]}}, "run_times": ["melt and quench on the learned potential PET-MAD-S 1.6 (with VASP's single points, to correct its pressure), 6 runs (98 to 101 atoms): 3,174 to 8,170 s each on 4 vCPUs (AMD EPYC, Intel Xeon).", "r²SCAN+rVV10 relaxation in VASP, 6 runs (98 to 101 atoms): 516 to 786 s each on 16 vCPUs (AMD EPYC, Intel Xeon).", "r²SCAN response to a field in VASP, 4 runs (98 to 101 atoms): 1,620 to 2,289 s each on 16 vCPUs (AMD EPYC).", "r²SCAN response to a field in VASP (again, by damped steps, as the Born charges had missed their sum rule), 4 runs (98 to 101 atoms): 1,505 to 3,123 s each on 16 vCPUs (AMD EPYC, Intel Xeon).", "r²SCAN+rVV10 force constants in VASP, 4 runs (98 to 101 atoms): 1,003 to 2,159 s each on 16 vCPUs (AMD EPYC, Intel Xeon).", "r²SCAN+rVV10 elastic constants in VASP, 6 runs (98 to 101 atoms): 1,408 to 2,222 s each on 16 vCPUs (AMD EPYC, Intel Xeon).", "HSE06 levels in VASP, 4 runs (98 to 101 atoms): 197 to 298 s each on 16 vCPUs (AMD EPYC, Intel Xeon).", "r²SCAN optical spectrum in VASP, 4 runs (98 to 101 atoms): 548 to 742 s each on 16 vCPUs (AMD EPYC, Intel Xeon)."]}